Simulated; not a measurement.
{"material": "Ge/Zn₀.₃₁₂₅Mg₀.₆₈₇₅S₀.₅Se₀.₅ on Ge(110)", "family": "junctions between semiconductors of different families", "design": {"substrate": "Ge", "face": "110", "first": "Ge", "second": "Zn0.3125Mg0.6875S0.5Se0.5"}, "junction": "Ge/Zn₀.₃₁₂₅Mg₀.₆₈₇₅S₀.₅Se₀.₅ on Ge(110)", "substrate": "Ge", "face": "110", "method": "VASP. Each layer is strained to the substrate's lattice and relaxed in r²SCAN+rVV10. Its band edges are HSE06's, plus the shift that spin–orbit coupling gives the valence edge in r²SCAN. A superlattice of the two, relaxed in r²SCAN, lines them up. An alloy's conduction edge is the centre of its lowest unfolded valley. Its valence edge comes from the centre of its cell's three top levels, split again by the standard three-band formula, with its parents' calculated splitting under this strain and the cell's own strength of spin–orbit coupling.", "check_against_measurements": {"summary": "Against 14 measured junctions between families, the barrier for holes missed by 0.38 eV on average and by up to 0.75. Ten have germanium or its tin alloy as one side, six of them from one laboratory, and all ten steps came out too large in size. Only two join a III–V to a II–VI, and both came out about 0.2 eV too small. The other two, with silicon and copper chloride, came out 0.6 eV too small, and silicon-rich layers were left out of these rules after that was seen. Ten were measured on (001), where the offset depends on the interface's make-up, and all were calculated on (110). Barriers for electrons missed by 0.34 on average, their changes were no better than predicting none, and the gaps weren't scored.", "properties": {"barrier for holes": {"bar": "missed, with values 0.38 eV off on average against a bar of 0.34, though its error in a change is 0.17 where predicting no change has 0.49", "least_change_taken_as_resolved": "0.65 eV"}}, "failed": {"barrier for electrons": "an error in a change of 0.34 eV, against a bar of 0.17 and 0.33 for predicting no change"}}, "limits": "The atoms are at rest and the interfaces abrupt. Each layer is taken as coherent and uniform, whether or not it could be grown so. This method's gaps are mostly too small, by up to about 0.3 eV in cubic III–V compounds, 0.5 in cubic II–VI ones and 0.9 in ZnO, so it can close a narrow gap that is really open. Real interfaces between families mix and dope each other, which is left out. Against the centre of the top levels in cells of 256 atoms, in r²SCAN without spin–orbit coupling, an alloy's valence edge was mostly within 0.04 eV, but up to 0.12 too low in alloys of very unlike anions, whose highest, partly localised level lay up to 0.18 above it. The small cell also mixes the valleys, so the conduction edge can lie 0.3 eV above the cell's lowest level, and is then uncertain by about 0.1.", "definition": "A barrier is the step in energy that a carrier meets in passing from the first layer into the second, as the mean of the superlattice's two interfaces. For electrons it is the second layer's conduction edge less the first's, and for holes the first layer's valence edge less the second's.", "barriers_eV": {"HSE06": {"electrons": 0.314, "holes": 2.364}, "HSE06 with spin–orbit coupling": {"electrons": 0.314, "holes": 2.389}}, "alignment_as_calculated": "of type I, with both carriers in the first layer, though its smaller barrier is near enough to zero for the method's error to change the type", "first_layer": {"material": "Ge", "cell": "four atoms", "unstrained_a_by_Vegards_law_A": 5.65, "mean_strain_in_plane_percent": 0.0, "strain_along_growth_axis_percent": -0.0, "mean_tensile_stress_in_plane_GPa": -0.1, "mean_bond_lengths_A": {"Ge–Ge": 2.447}, "band_gap_eV": {"HSE06": 0.812, "HSE06 with spin–orbit coupling": 0.716}, "HSE06_valleys_above_conduction_edge_eV": {"L": [-0.0, -0.0, 0.0, 0.0], "Γ": [0.09], "Δ": [0.24, 0.24, 0.24], "X": [0.44, 0.44, 0.44]}, "r2SCAN_splitting_of_top_two_valence_bands_eV": 0.0, "structure_before_relaxing": {"cell_A": [[3.995, 0.0, 0.0], [0.0, 5.65, 0.0], [0.0, 0.0, 3.995]], "symbols": ["Ge", "Ge", "Ge", "Ge"], "positions_A": [[0.0, 0.0, 0.999], [0.0, 1.412, 2.996], [1.998, 2.825, 2.996], [1.998, 4.238, 0.999]]}, "structure_after_relaxing": {"cell_A": [[3.995, 0.0, 0.0], [0.0, 5.65, 0.0], [0.0, 0.0, 3.995]], "symbols": ["Ge", "Ge", "Ge", "Ge"], "positions_A": [[0.0, 0.0, 0.999], [0.0, 1.412, 2.996], [1.998, 2.825, 2.996], [1.998, 4.238, 0.999]]}}, "second_layer": {"material": "Zn0.3125Mg0.6875S0.5Se0.5", "cell": "one special quasirandom structure of 32 atoms", "unstrained_a_by_Vegards_law_A": 5.703, "mean_strain_in_plane_percent": -0.93, "strain_along_growth_axis_percent": 0.66, "mean_tensile_stress_in_plane_GPa": -1.0, "mean_bond_lengths_A": {"Mg–S": 2.436, "Mg–Se": 2.538, "Zn–S": 2.36, "Zn–Se": 2.45}, "band_gap_eV": {"HSE06": 3.489, "HSE06 with spin–orbit coupling": 3.419}, "HSE06_valleys_above_conduction_edge_eV": {"Γ": [0.0], "X": [0.72, 0.72, 0.65], "Δ": [0.91, 0.91, 0.84], "L": [1.6, 1.59, 1.42, 1.48]}, "splitting_of_top_two_valence_bands_from_its_parents_under_this_strain_eV": 0.059, "small_cells_own_highest_level_above_the_valence_edge_eV": 0.025, "structure_before_relaxing": {"cell_A": [[7.99, 0.0, 0.0], [0.0, 11.3, 0.0], [0.0, 0.0, 8.111]], "symbols": ["Zn", "Se", "Zn", "S", "Mg", "Se", "Zn", "S", "Mg", "Se", "Mg", "Se", "Mg", "S", "Mg", "S", "Mg", "Se", "Mg", "Se", "Mg", "S", "Zn", "S", "Zn", "S", "Mg", "Se", "Mg", "S", "Mg", "Se"], "positions_A": [[0.0, 0.0, 1.014], [0.0, 1.412, 3.041], [1.998, 2.825, 3.041], [1.998, 4.238, 1.014], [0.0, 0.0, 5.069], [0.0, 1.412, 7.097], [1.998, 2.825, 7.097], [1.998, 4.238, 5.069], [0.0, 5.65, 1.014], [0.0, 7.062, 3.041], [1.998, 8.475, 3.041], [1.998, 9.888, 1.014], [0.0, 5.65, 5.069], [0.0, 7.062, 7.097], [1.998, 8.475, 7.097], [1.998, 9.888, 5.069], [3.995, 0.0, 1.014], [3.995, 1.412, 3.041], [5.993, 2.825, 3.041], [5.993, 4.238, 1.014], [3.995, 0.0, 5.069], [3.995, 1.412, 7.097], [5.993, 2.825, 7.097], [5.993, 4.238, 5.069], [3.995, 5.65, 1.014], [3.995, 7.062, 3.041], [5.993, 8.475, 3.041], [5.993, 9.888, 1.014], [3.995, 5.65, 5.069], [3.995, 7.062, 7.097], [5.993, 8.475, 7.097], [5.993, 9.888, 5.069]]}, "structure_after_relaxing": {"cell_A": [[7.99, 0.0, 0.0], [0.0, 11.3, 0.0], [0.0, 0.0, 8.118]], "symbols": ["Zn", "Se", "Zn", "S", "Mg", "Se", "Zn", "S", "Mg", "Se", "Mg", "Se", "Mg", "S", "Mg", "S", "Mg", "Se", "Mg", "Se", "Mg", "S", "Zn", "S", "Zn", "S", "Mg", "Se", "Mg", "S", "Mg", "Se"], "positions_A": [[0.027, 0.087, 1.005], [0.08, 1.471, 3.017], [2.017, 2.968, 3.032], [2.077, 4.204, 0.996], [0.059, -0.022, 5.097], [0.019, 1.529, 7.14], [2.07, 2.919, 7.112], [2.022, 4.161, 5.091], [0.086, 5.607, 0.932], [0.02, 6.961, 3.068], [2.057, 8.464, 3.076], [1.977, 9.918, 0.984], [0.007, 5.519, 5.16], [0.025, 6.998, 7.079], [1.998, 8.401, 7.069], [2.008, 9.829, 5.099], [3.994, 0.15, 0.931], [3.932, 1.483, 3.073], [5.993, 2.914, 3.087], [5.923, 4.262, 0.933], [3.892, 0.051, 5.16], [3.973, 1.557, 7.072], [5.919, 2.853, 7.052], [5.968, 4.203, 5.147], [3.916, 5.656, 1.003], [3.97, 6.94, 2.993], [5.931, 8.4, 3.014], [6.037, 9.944, 0.994], [3.987, 5.616, 5.091], [3.965, 6.963, 7.157], [5.99, 8.341, 7.134], [5.944, 9.854, 5.096]]}}, "superlattice_before_relaxing": {"cell_A": [[7.99, 0.0, 0.0], [0.0, 11.3, 0.0], [0.0, 0.0, 32.217]], "symbols": ["Ge", "Ge", "Ge", "Ge", "Ge", "Ge", "Ge", "Ge", "Ge", "Ge", "Ge", "Ge", "Ge", "Ge", "Ge", "Ge", "Ge", "Ge", "Ge", "Ge", "Ge", "Ge", "Ge", "Ge", "Ge", "Ge", "Ge", "Ge", "Ge", "Ge", "Ge", "Ge", "Ge", "Ge", "Ge", "Ge", "Ge", "Ge", "Ge", "Ge", "Ge", "Ge", "Ge", "Ge", "Ge", "Ge", "Ge", "Ge", "Ge", "Ge", "Ge", "Ge", "Ge", "Ge", "Ge", "Ge", "Ge", "Ge", "Ge", "Ge", "Ge", "Ge", "Ge", "Ge", "Zn", "Se", "Zn", "S", "Mg", "Se", "Zn", "S", "Mg", "Se", "Mg", "Se", "Mg", "S", "Mg", "S", "Mg", "Se", "Mg", "Se", "Mg", "S", "Zn", "S", "Zn", "S", "Mg", "Se", "Mg", "S", "Mg", "Se", "Zn", "Se", "Zn", "S", "Mg", "Se", "Zn", "S", "Mg", "Se", "Mg", "Se", "Mg", "S", "Mg", "S", "Mg", "Se", "Mg", "Se", "Mg", "S", "Zn", "S", "Zn", "S", "Mg", "Se", "Mg", "S", "Mg", "Se"], "positions_A": [[7.99, 0.0, 0.999], [7.99, 1.412, 2.996], [1.998, 2.825, 2.996], [1.998, 4.238, 0.999], [7.99, 0.0, 4.994], [7.99, 1.412, 6.992], [1.998, 2.825, 6.992], [1.998, 4.238, 4.994], [7.99, 0.0, 8.989], [7.99, 1.412, 10.987], [1.998, 2.825, 10.987], [1.998, 4.238, 8.989], [7.99, 0.0, 12.984], [7.99, 1.412, 14.982], [1.998, 2.825, 14.982], [1.998, 4.238, 12.984], [7.99, 5.65, 0.999], [7.99, 7.062, 2.996], [1.998, 8.475, 2.996], [1.998, 9.888, 0.999], [7.99, 5.65, 4.994], [7.99, 7.062, 6.992], [1.998, 8.475, 6.992], [1.998, 9.888, 4.994], [7.99, 5.65, 8.989], [7.99, 7.062, 10.987], [1.998, 8.475, 10.987], [1.998, 9.888, 8.989], [7.99, 5.65, 12.984], [7.99, 7.062, 14.982], [1.998, 8.475, 14.982], [1.998, 9.888, 12.984], [3.995, 0.0, 0.999], [3.995, 1.412, 2.996], [5.993, 2.825, 2.996], [5.993, 4.238, 0.999], [3.995, 0.0, 4.994], [3.995, 1.412, 6.992], [5.993, 2.825, 6.992], [5.993, 4.238, 4.994], [3.995, 0.0, 8.989], [3.995, 1.412, 10.987], [5.993, 2.825, 10.987], [5.993, 4.238, 8.989], [3.995, 0.0, 12.984], [3.995, 1.412, 14.982], [5.993, 2.825, 14.982], [5.993, 4.238, 12.984], [3.995, 5.65, 0.999], [3.995, 7.062, 2.996], [5.993, 8.475, 2.996], [5.993, 9.888, 0.999], [3.995, 5.65, 4.994], [3.995, 7.062, 6.992], [5.993, 8.475, 6.992], [5.993, 9.888, 4.994], [3.995, 5.65, 8.989], [3.995, 7.062, 10.987], [5.993, 8.475, 10.987], [5.993, 9.888, 8.989], [3.995, 5.65, 12.984], [3.995, 7.062, 14.982], [5.993, 8.475, 14.982], [5.993, 9.888, 12.984], [0.027, 0.087, 16.986], [0.08, 1.471, 18.998], [2.017, 2.968, 19.013], [2.077, 4.204, 16.977], [0.059, 11.278, 21.077], [0.019, 1.529, 23.12], [2.07, 2.919, 23.093], [2.022, 4.161, 21.072], [0.086, 5.607, 16.913], [0.02, 6.961, 19.049], [2.057, 8.464, 19.057], [1.977, 9.918, 16.965], [0.007, 5.519, 21.14], [0.025, 6.998, 23.06], [1.998, 8.401, 23.049], [2.008, 9.829, 21.079], [3.994, 0.15, 16.911], [3.932, 1.483, 19.053], [5.993, 2.914, 19.067], [5.923, 4.262, 16.913], [3.892, 0.051, 21.14], [3.973, 1.557, 23.053], [5.919, 2.853, 23.033], [5.968, 4.203, 21.128], [3.916, 5.656, 16.984], [3.97, 6.94, 18.974], [5.931, 8.4, 18.995], [6.037, 9.944, 16.974], [3.987, 5.616, 21.072], [3.965, 6.963, 23.137], [5.99, 8.341, 23.115], [5.944, 9.854, 21.076], [0.027, 0.087, 25.104], [0.08, 1.471, 27.116], [2.017, 2.968, 27.131], [2.077, 4.204, 25.095], [0.059, 11.278, 29.196], [0.019, 1.529, 31.239], [2.07, 2.919, 31.211], [2.022, 4.161, 29.19], [0.086, 5.607, 25.031], [0.02, 6.961, 27.167], [2.057, 8.464, 27.175], [1.977, 9.918, 25.084], [0.007, 5.519, 29.259], [0.025, 6.998, 31.178], [1.998, 8.401, 31.168], [2.008, 9.829, 29.198], [3.994, 0.15, 25.03], [3.932, 1.483, 27.172], [5.993, 2.914, 27.186], [5.923, 4.262, 25.032], [3.892, 0.051, 29.259], [3.973, 1.557, 31.171], [5.919, 2.853, 31.151], [5.968, 4.203, 29.246], [3.916, 5.656, 25.102], [3.97, 6.94, 27.092], [5.931, 8.4, 27.113], [6.037, 9.944, 25.093], [3.987, 5.616, 29.19], [3.965, 6.963, 31.256], [5.99, 8.341, 31.233], [5.944, 9.854, 29.195]]}, "superlattice_after_relaxing": {"cell_A": [[7.99, 0.0, 0.0], [0.0, 11.3, 0.0], [0.0, 0.0, 32.217]], "symbols": ["Ge", "Ge", "Ge", "Ge", "Ge", "Ge", "Ge", "Ge", "Ge", "Ge", "Ge", "Ge", "Ge", "Ge", "Ge", "Ge", "Ge", "Ge", "Ge", "Ge", "Ge", "Ge", "Ge", "Ge", "Ge", "Ge", "Ge", "Ge", "Ge", "Ge", "Ge", "Ge", "Ge", "Ge", "Ge", "Ge", "Ge", "Ge", "Ge", "Ge", "Ge", "Ge", "Ge", "Ge", "Ge", "Ge", "Ge", "Ge", "Ge", "Ge", "Ge", "Ge", "Ge", "Ge", "Ge", "Ge", "Ge", "Ge", "Ge", "Ge", "Ge", "Ge", "Ge", "Ge", "Zn", "Se", "Zn", "S", "Mg", "Se", "Zn", "S", "Mg", "Se", "Mg", "Se", "Mg", "S", "Mg", "S", "Mg", "Se", "Mg", "Se", "Mg", "S", "Zn", "S", "Zn", "S", "Mg", "Se", "Mg", "S", "Mg", "Se", "Zn", "Se", "Zn", "S", "Mg", "Se", "Zn", "S", "Mg", "Se", "Mg", "Se", "Mg", "S", "Mg", "S", "Mg", "Se", "Mg", "Se", "Mg", "S", "Zn", "S", "Zn", "S", "Mg", "Se", "Mg", "S", "Mg", "Se"], "positions_A": [[7.984, 0.084, 1.103], [7.982, 1.646, 2.983], [1.992, 3.05, 2.987], [2.002, 4.303, 0.888], [7.984, 0.209, 4.971], [7.986, 1.628, 6.967], [1.992, 3.045, 6.985], [1.989, 4.46, 4.983], [7.989, 0.214, 8.965], [7.986, 1.617, 10.968], [1.995, 3.029, 11.006], [1.993, 4.449, 8.997], [7.993, 0.23, 12.979], [8.0, 1.525, 15.056], [2.022, 2.922, 14.918], [1.99, 4.477, 13.001], [7.987, 5.693, 1.074], [7.983, 7.305, 2.942], [1.993, 8.726, 2.96], [1.997, 10.007, 0.88], [7.985, 5.877, 4.943], [7.987, 7.279, 6.95], [1.994, 8.69, 6.983], [1.99, 10.092, 4.985], [7.988, 5.864, 8.943], [7.99, 7.282, 10.931], [2.0, 8.689, 10.976], [1.998, 10.104, 8.977], [7.994, 5.896, 12.932], [8.003, 7.137, 15.02], [1.986, 8.542, 14.82], [2.008, 10.131, 12.962], [3.989, 0.115, 1.077], [3.991, 1.651, 2.977], [5.986, 3.057, 2.999], [5.977, 4.305, 0.907], [3.989, 0.204, 4.956], [3.989, 1.63, 6.946], [5.988, 3.042, 6.978], [5.989, 4.463, 4.988], [3.992, 0.22, 8.942], [3.997, 1.625, 10.937], [5.993, 3.036, 10.975], [5.991, 4.452, 8.977], [3.996, 0.247, 12.943], [4.005, 1.513, 15.02], [5.989, 2.9, 14.834], [6.008, 4.475, 12.961], [3.986, 5.714, 1.069], [3.989, 7.309, 2.952], [5.984, 8.73, 2.97], [5.981, 10.002, 0.885], [3.988, 5.87, 4.95], [3.989, 7.275, 6.963], [5.987, 8.687, 6.992], [5.988, 10.092, 4.996], [3.992, 5.862, 8.968], [3.997, 7.273, 10.971], [5.992, 8.693, 10.986], [5.987, 10.105, 8.984], [3.999, 5.87, 12.979], [3.974, 7.144, 15.068], [5.998, 8.517, 14.854], [5.984, 10.117, 12.988], [0.022, 0.031, 16.927], [0.078, 1.275, 19.051], [2.022, 2.748, 19.066], [2.102, 4.069, 17.053], [0.069, 11.072, 21.101], [0.018, 1.313, 23.138], [2.072, 2.691, 23.111], [2.021, 3.948, 21.113], [0.112, 5.481, 16.996], [0.025, 6.752, 19.171], [2.057, 8.238, 19.097], [1.932, 9.745, 17.003], [0.015, 5.301, 21.232], [0.03, 6.797, 23.126], [1.997, 8.204, 23.045], [2.022, 9.638, 21.086], [3.994, -0.072, 17.028], [3.946, 1.28, 19.151], [5.999, 2.717, 19.104], [5.915, 4.167, 16.977], [3.923, -0.167, 21.213], [3.981, 1.338, 23.116], [5.923, 2.641, 23.059], [5.97, 3.999, 21.162], [3.902, 5.652, 16.974], [3.966, 6.741, 19.088], [5.933, 8.153, 19.012], [6.073, 9.759, 17.009], [3.979, 5.391, 21.136], [3.963, 6.772, 23.158], [5.992, 8.131, 23.103], [5.965, 9.645, 21.065], [0.024, -0.132, 25.111], [0.075, 1.266, 27.11], [2.019, 2.751, 27.086], [2.078, 4.003, 25.084], [0.069, 11.072, 29.174], [0.003, 1.382, 31.195], [2.072, 2.813, 31.205], [2.019, 3.947, 29.113], [0.088, 5.4, 25.092], [0.022, 6.764, 27.223], [2.061, 8.263, 27.155], [1.981, 9.714, 25.076], [0.013, 5.291, 29.295], [0.01, 6.842, 31.215], [1.996, 8.297, 31.154], [2.023, 9.647, 29.143], [3.997, -0.063, 25.09], [3.937, 1.271, 27.226], [5.992, 2.705, 27.188], [5.926, 4.061, 25.049], [3.917, -0.15, 29.325], [3.984, 1.372, 31.265], [5.91, 2.796, 31.253], [5.964, 4.003, 29.224], [3.918, 5.455, 25.107], [3.966, 6.743, 27.085], [5.927, 8.186, 27.076], [6.033, 9.73, 25.072], [3.976, 5.381, 29.139], [3.974, 6.833, 31.167], [5.983, 8.244, 31.203], [5.957, 9.668, 29.118]]}, "run_times": ["r²SCAN+rVV10 relaxation of a strained layer in VASP, 2 runs (4 to 32 atoms): 65 to 4,354 s each on 16 vCPUs (Intel Xeon).", "r²SCAN and HSE06 levels of a strained layer in VASP, 2 runs (4 to 32 atoms): 246 to 1,339 s each on 16 vCPUs (AMD EPYC, Intel Xeon).", "r²SCAN levels of a strained layer, without and with spin–orbit coupling, in VASP, 2 runs (4 to 32 atoms): 62 to 597 s each on 16 vCPUs (AMD EPYC, Intel Xeon).", "r²SCAN relaxation of the superlattice in VASP (128 atoms): 3,414 s on 60 vCPUs (AMD EPYC)."]}